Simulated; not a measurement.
{"formula": "Ag5(BF4)2F4", "space_group": "P-1", "property": "orbital make-up of the electronic states", "method": {"name": "r²SCAN, with Löwdin's projections of the states", "program": "our DFT code", "known_error": "In our tests on 61 crystals, our DFT code and VASP agreed within 0.05 eV on a centre and 1 point on a share nine times in ten, but another choice of orbitals often changes a share by 10 to 60% of itself, and typically moves a centre by 0.1 eV, or by 0.3 for an early metal's d and 0.7 for a metal's p."}, "notes": ["Our DFT code projects the states on free atoms' orbitals, made orthogonal by Löwdin's method, and our own script averages over energy, so counts and shares are approximate.", "A shell's centre is the mean energy of the middle 80% of its filled states, over all its element's atoms, and its marks are the means around their 10% and 90% points. Its count includes its share of the bonds, so a formally empty shell has one too.", "What a shell has below the lowest energy that is counted, as in the 2s bands of N, O and F, is left out, so its count can be short.", "Energies are from the valence-band top, and states are counted down to −12 eV. A shell may have gaps between its marks, so its centre is a mean and needn't be a level. Weight in a distant band can pull a mark far out, and the centre too.", "The shares of the highest filled and the lowest empty state are means over any states that are degenerate with them. Those within 0.3 eV can differ, since a flatter band nearby can outweigh that state.", "The rest of the states lies in shells that aren't named, such as most elements' outer s, or in no orbital, as between the atoms. Most metals' empty p shells aren't projected on, so their neighbours' counts and shares take in part of that weight.", "The remaining notes are on the crystal's structure and ground state.", "r²SCAN can choose the wrong magnetic order, or give one to a crystal that really has none."], "caution": "The crystal's structure or ground state is in some doubt; see the notes after the results.", "values": {"filled_shells": {"Ag 4d": {"electrons_per_atom": 9.8, "centre_eV": -1.17, "lower_mark_eV": -3.6, "upper_mark_eV": -0.4}, "B 2p": {"electrons_per_atom": 0.8, "centre_eV": -7.4, "lower_mark_eV": -7.5, "upper_mark_eV": -6.3}, "F 2p": {"electrons_per_atom": 5.6, "centre_eV": -4.64, "lower_mark_eV": -7.6, "upper_mark_eV": -2.5}}, "shares_within_0.3_eV_of_the_valence_band_top_percent": {"Ag 4d": 75, "F 2p": 24, "the rest": 1}, "shares_within_0.3_eV_of_the_conduction_band_bottom_percent": {"Ag 4d": 59, "F 2p": 37, "the rest": 4}, "shares_of_the_highest_filled_state_percent": {"Ag 4d": 66, "F 2p": 33, "the rest": 1}, "shares_of_the_lowest_empty_state_percent": {"Ag 4d": 59, "F 2p": 36, "the rest": 5}}, "structure": {"cell": {"a": 6.664, "b": 6.765, "c": 6.704, "alpha": 64.77, "beta": 68.29, "gamma": 71.3}, "sites": [["Ag", "1a", 0, 0, 0], ["Ag", "2i", 0.0849, 0.3416, 0.3177], ["Ag", "2i", 0.4454, 0.7853, 0.1844], ["B", "2i", 0.388, 0.7419, 0.6865], ["F", "2i", 0.0716, 0.7107, 0.2816], ["F", "2i", 0.2335, 0.8698, 0.5604], ["F", "2i", 0.193, 0.148, 0.0657], ["F", "2i", 0.2972, 0.5678, 0.8736], ["F", "2i", 0.4407, 0.8747, 0.765], ["F", "2i", 0.4206, 0.3482, 0.4526]], "relaxed_in": "r²SCAN", "starting_structure": "a calculated one from the Alexandria database"}, "ground_state": {"method": "r²SCAN", "program": "our DFT code", "energy_above_hull_meV_per_atom": 14, "magnetic_order": "antiferromagnetic"}, "notes_on_the_results": {"notes": ["The remaining notes are on the crystal's structure and ground state.", "The crystal's relaxation moved far from the starting structure.", "Without a U, the gap in r²SCAN of a compound with moments on an open d shell can be several times too narrow."]}, "run_times": {"this_property": ["Our DFT code, r²SCAN single point with density of states (38 atoms, 60 k-points, 432-point k-mesh for the density of states, spin-polarised): 5.1 min on 16 vCPUs (AMD EPYC)."]}}